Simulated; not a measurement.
{"formula": "RhGe", "space_group": "Pnma", "property": "relaxed structure and ground state", "method": {"name": "r²SCAN+D4", "program": "dft", "in_general": "The crystal is relaxed with density functional theory in a plane-wave PAW code, using r²SCAN+D4, with spin. That is r²SCAN, a meta-GGA functional, with the D4 correction for dispersion forces. DFT starts from a learned potential's guess (PET-MAD or PET-OMat) where that lies near the starting structure, and from the starting structure too where the guess goes far. A few collinear magnetic orders are tried wherever a moment survives, and the relaxation keeps the starting symmetry unless such an order lowers it. All this is at 0 K, for perfectly ordered crystals, without zero-point energy, spin–orbit coupling or a Hubbard U. D4 adds an attraction between pairs of atoms, whose strength goes by their elements, their numbers of neighbours and their estimated charges, and a term for triples. For many elements the pairs' strength can change abruptly with the number of neighbours, which put steps of up to 40 meV per atom in the energies of their measured crystals as we scaled the cells. Such steps turned up with Be, Na, Mg, K, Ca, Cr, Mn, Fe, Co, Ni, Rb, Sr, Tc, Ru, Pd, In, Sn, Cs, Ba, Eu, Re, Os, Tl and Pb, though seldom with some of them. Smaller ones, of up to about 7 meV per atom, also turned up with some of the other elements, most often Mo and W."}, "structure": {"cell": {"a": 5.649, "b": 3.292, "c": 6.421}, "sites": [["Rh", "4c", 0.0045, 0.25, 0.2032], ["Ge", "4c", 0.1917, 0.25, 0.5646]], "relaxed_in": "r²SCAN+D4", "starting_structure": "a measured one from the Crystallography Open Database", "before_relaxation": {"space_group": "Pnma", "cell": {"a": 5.7, "b": 3.25, "c": 6.48}, "sites": [["Rh", "4c", 0.007, 0.25, 0.202], ["Ge", "4c", 0.191, 0.25, 0.564]]}}, "values": {"volume_Å3_per_atom": 14.93, "density_g_per_cm3": 9.76, "formation_energy_eV_per_atom": -0.568, "band_gap_eV": 0.0, "magnetic_order": "none"}, "measured": ["Measured at an unlisted temperature: a = 5.700 Å, b = 3.250 Å and c = 6.480 Å (Wyckoff, Crystal Structures, volume 1, 1963; COD 9008941). The relaxed volume is 0.5% smaller. In the measured cell, the relaxed fractional coordinates put every atom within 0.02 Å of its measured place."], "notes_on_the_results": {"notes": ["Relaxed RhGe: space group Pnma, 8 atoms in the primitive cell, 14.93 Å³ per atom, 9.76 g/cm³", "Neighbours: Rh has 6 Ge at 2.47 to 2.55 Å and 4 Rh (2 at 2.89 and 2 at 3.09 Å). Ge has 6 Rh at 2.47 to 2.55 Å and 2 Ge at 2.84 Å.", "Formation energy: −0.568 eV per atom, from fcc Rh (space group Fm-3m) and Ge (space group Fd-3m).", "Magnetism: no moments. No lower state came from starting with parallel spins.", "Band gap (r²SCAN+D4): none, so it is a metal. The density of states at the Fermi level, averaged over about 0.1 eV, is 0.46 per eV per atom."]}, "run_times": {"this_calculation": ["r²SCAN+D4 single point, 5 runs (8 atoms): from 11 s (270 k-points, light settings) to 25 s (756 k-points) on 4 vCPUs (Intel Xeon), summing to 92 s.", "r²SCAN+D4 relaxation (8 atoms, 320 k-points, 7 steps): 11 s on 16 vCPUs (Intel Xeon).", "r²SCAN+D4 single point with band energies (8 atoms, 360 k-points, bands at 315 k-points): 11 s on 16 vCPUs (Intel Xeon).", "Together these used 12 vCPU-minutes."]}}